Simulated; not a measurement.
{"formula": "Zn3V2O8", "space_group": "C2/c", "property": "refractive index and optical absorption", "method": {"name": "r²SCAN by independent particles, moved to HSE06's gap, without excitons, local fields, phonons or spin–orbit coupling", "program": "dft", "known_error": "In our tests on 54 crystals with direct gaps over 1.2 eV, it missed the refractive index measured below the gap by 3% on average, while Abbe numbers were about a quarter too high, and absorption near the edge was often only half the measured."}, "notes": ["The onsets share the error of HSE06's gap. In our tests on 35 oxides of early transition metals to which it gave over 4 eV, HSE06's gap was always wider than the measured one, mostly an edge of absorption, by 1.0 eV on average.", "The remaining notes are on the crystal's structure and ground state.", "In our tests on thirteen oxides of pentavalent V, the gap in r²SCAN was from 13% narrower than the measured one to 30% wider, and more often wider."], "caution": "The crystal's structure or ground state is in some doubt; see the notes after the results.", "values": {"refractive_index_at_long_wavelengths": 2.04, "electronic_permittivity": 4.17, "refractive_index_at_589_nm": 2.1, "refractive_index_at_589_nm_by_polarisation": {"at 13° from a": 2.07, "at 33° from c": 2.09, "along b": 2.14}, "birefringence_at_long_wavelengths": 0.064, "birefringence_at_589_nm": 0.071, "abbe_number": 25, "onset_of_direct_absorption_at_1_per_μm_eV": 4.77, "onset_above_band_gap_eV": 0.16, "onset_of_direct_absorption_at_10_per_μm_eV": 4.89, "direct_absorption_at_589_nm_per_μm": 0, "efficiency_of_an_ideal_solar_cell_0.5_μm_thick_by_direct_absorption_percent": 0.0}, "structure": {"cell": {"a": 9.795, "b": 6.858, "c": 10.111, "beta": 110.41}, "sites": [["Zn", "4e", 0, 0.2158, 0.25], ["Zn", "8f", 0.1394, 0.4203, 0.9723], ["V", "8f", 0.1678, 0.1642, 0.6861], ["O", "8f", 0.0716, 0.0396, 0.1409], ["O", "8f", 0.0716, 0.3624, 0.5939], ["O", "8f", 0.2056, 0.1959, 0.8647], ["O", "8f", 0.1719, 0.3669, 0.3525]], "relaxed_in": "r²SCAN", "starting_structure": "a guess, made by putting other elements into another crystal's structure, and relaxing or resizing it with learned potentials"}, "ground_state": {"method": "r²SCAN", "program": "dft", "energy_above_hull_meV_per_atom": 3, "magnetic_order": "none"}, "notes_on_the_results": {"notes": ["Every transition is moved up by 1.28 eV, which makes the least direct gap 4.61 eV, as in HSE06. That is also its band gap.", "The transition across r²SCAN's least direct gap, at Γ, is weak: its Kane energy 2|p|²/m is 0.04 eV, as a mean over polarisations. The first transition at that point whose mean Kane energy is 1 eV or more lies 1.32 eV higher.", "The polarisations' onsets lie close together: their spread, from where one reaches 1 per μm to where all do, is 0.05 eV.", "Up to 12 eV, the mean ε₂, smoothed, has peaks of 4.9 at 5.4 eV and 6.8 at 7.7 eV.", "The remaining notes are on the crystal's structure and ground state.", "The crystal's relaxation moved far from the starting structure."]}, "run_times": {"this_property": ["HSE06 single point with band energies (26 atoms, 24 k-points, bands at 5 k-points): 46 s on 16 vCPUs (AMD EPYC).", "r²SCAN single point with independent-particle optics (26 atoms, 63 k-points, 92 empty bands): 17 min on 4 vCPUs (AMD EPYC).", "r²SCAN single point with independent-particle optics (26 atoms, 63 k-points, 1 k-point for the optics, 60 empty bands): 15 s on 16 vCPUs (AMD EPYC).", "Together these used 83 vCPU-minutes."]}}